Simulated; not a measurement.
{"formula": "Ba3P6O6N8", "space_group": "P-3", "property": "electronic permittivity and Born charges", "method": {"name": "HSE06 perturbation theory, with the ions held, on the structure from r²SCAN", "program": "dft", "known_error": "In our tests of HSE06 on 19 crystals without moments, the electronic permittivity was typically 2% from the measured one, and at worst 35% too low."}, "notes": ["The indices and the reflectance, at normal incidence, hold well below the gap and above the vibrations, and the polarisability is by Clausius and Mossotti's relation. A single permittivity is a mean over directions, and the single index and the reflectance follow from the mean electronic permittivity. The principal indices are listed lowest first, and the birefringence is their spread.", "Tensors have x along a and y in the plane of a and b, and a Born tensor is that of the atom at its site's listed position, with a row for each direction of the field. An element's sites are numbered in the structure's order.", "The structure's stability wasn't tested in HSE06.", "The remaining notes are on the crystal's structure and ground state.", "The gap in r²SCAN is typically 20 to 30% too narrow, by our tests."], "values": {"electronic_permittivity": 3.46, "refractive_index": 1.86, "principal_refractive_indices": [1.823, 1.879, 1.879], "birefringence": 0.057, "reflectance_below_the_gap": 0.091, "electronic_polarisability_Å3_per_formula_unit": 32.5, "electronic_permittivity_tensor": [[3.53, 0, 0], [0, 3.53, 0], [0, 0, 3.32]], "born_charges_e": [{"site": "Ba1", "mean": 2.85, "tensor": [[2.81, 0.13, 0], [-0.13, 2.81, 0], [0, 0, 2.94]]}, {"site": "Ba2", "mean": 2.81, "tensor": [[2.59, -0.04, 0], [0.04, 2.59, 0], [0, 0, 3.24]]}, {"site": "P", "mean": 3.75, "tensor": [[4.25, -0.18, 0.58], [-0.13, 3.83, 0.31], [-0.2, 0.08, 3.17]]}, {"site": "O", "mean": -1.94, "tensor": [[-1.65, -0.02, 0.25], [-0.13, -1.72, 0.17], [0.29, 0.13, -2.45]]}, {"site": "N1", "mean": -2.57, "tensor": [[-3.13, -0.03, 0], [0.03, -3.13, 0], [0, 0, -1.46]]}, {"site": "N2", "mean": -2.37, "tensor": [[-3.0, -0.97, -0.76], [-0.9, -2.3, -0.33], [-0.38, -0.26, -1.8]]}]}, "structure": {"cell": {"a": 7.419, "c": 6.335}, "sites": [["Ba", "1a", 0, 0, 0], ["Ba", "2d", "1/3", "2/3", 0.1145], ["P", "6g", 0.1764, 0.4001, 0.6027], ["O", "6g", 0.0773, 0.368, 0.8211], ["N", "2d", "1/3", "2/3", 0.5724], ["N", "6g", 0.023, 0.3283, 0.4019]], "relaxed_in": "r²SCAN", "starting_structure": "a measured one from the Crystallography Open Database"}, "ground_state": {"method": "r²SCAN", "program": "dft", "energy_above_hull_meV_per_atom": 0, "magnetic_order": "none"}, "notes_on_the_results": {"notes": ["The field's k-mesh was a little too coarse. So the response is corrected by two thirds of the change that r²SCAN shows from that mesh to a converged one, since HSE06's electronic permittivity changed by about that share in our tests. Uncorrected, its mean is 3.43."]}, "run_times": {"this_property": ["HSE06 single point (23 atoms, 9 k-points): 32 s on 16 vCPUs (AMD EPYC).", "HSE06 DFPT permittivity and Born charges with their ground state (23 atoms, 9 k-points): 4.2 min on 16 vCPUs (Intel Xeon).", "r²SCAN DFPT permittivity and Born charges with their ground state, 2 runs (23 atoms): 25 s (9 k-points) and 2.0 min (36 k-points, 4×4×4 k-mesh for the field's response in a reduced basis) on 16 vCPUs (Intel Xeon).", "Together these used 1.9 vCPU-hours."]}}